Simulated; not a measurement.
{"series": "Scattering at NiAl(111), ending in Al, with about 8 annealed adsorbed atoms on each nm²", "what_changes": "the element", "about": "These values are gathered from the members' own records, and the series may have further members that aren't given here. A pair of members is compared in the methods that have both. The methods disagree on it if two put it in opposite orders, each by more than any stated margin, and it's otherwise too close to tell if one is within that margin. Signs are counted likewise. A percentage is null where the mean size is within the margin. Agreement between methods doesn't show that they're right.", "quantities": [{"quantity": "drift_lost", "methods_and_checks": ["Plane-wave PAW DFT in the DFT code gave the probabilities with which the face reflects each Bloch state at the Fermi level of a half-infinite crystal into each other one. Boltzmann's equation then gave what that costs a current along the face, with the crystal's own band velocities and one mean free path for all states. Nothing is fitted. Structures were relaxed in r²SCAN (with rVV10 under a sheet), in cells about 1 nm wide, but for steps and ordered layers. A learned potential first relaxed any defects and roughness, and annealed or melted any cover that was laid at random, which may have ordered. All methods share those structures. Faces and their endings were chosen by their geometry, and not by their energies. drift_lost is 0 for a face that keeps every electron's velocity along it, and 1 for a diffuse one, and it passes 1 where electrons are turned back. One minus it is the specularity that gives a thick film the same resistivity under Fuchs' boundary condition on this crystal's own Fermi surface. That isn't the one that the free-electron formula would fit, nor the share that keeps its wavevector. The added resistivity times the thickness is for one such face on a film that is much thicker than the mean free path, and doesn't depend on that path. Both are means over the current's directions in the face, unless one is named. A point defect's cross-section is the rise in drift_lost over the flat bare face's, times the area for each defect. The atoms are frozen. Left out are roughness on scales beyond the cell, any conduction by surface states or by a covering layer itself, collisions while an electron lingers at the face, and a thin film's own quantised bands. This method missed its lab check. The main method differed from 14 measured rises in resistivity of thin single-crystal films, of 6 elemental metals, by a factor of 1.8 on average (all too low), with a guessed roughness or cover and the other face diffuse. In the one magnet it was over fourfold too low. It differed from 12 measured effects of covering or roughening a face by a factor of 2.0 on average, and on differences between one metal's covers did hardly better than predicting none. Nearly all of those measurements are from one laboratory. No compound has a firm check. Earlier calculations of scattering at faces missed too. For adsorbates in eight small cells, a cutoff of 570 eV, a thicker slab and a denser self-consistent mesh each moved drift_lost by at most 1.5%, four times the summed k-points by at most 3% (but one bare face's by 7%), and a deeper and finer relaxation by at most 6%. Cells 1.5 times as wide moved it by at most 3% for four rough faces and by +13% for an oxidised one, and raised four lone adsorbates' cross-sections by 0 to 23%. A smearing of 0.2 eV can itself change a face's reflections. Quantum wave packets, in tight-binding models fitted to DFT, were run on wide unrelaxed films 4 to 10 nm thick, with a lifetime of 15 fs. Their rise over the bulk's resistivity was the following multiple of this model's for the same finite film: 1.07 to 1.4 for rough Cu(111) and Cu(100), 1.4 to 1.6 for rough Rh(111), 1.6 to 2.4 for rough Mo(100), 0.8 to 0.9 for flat Cu(111), 1.2 to 1.3 for flat Rh(111), and 1.6 to 1.9 for flat Mo(100). On flat Cu(100) they gave a rise of 2 to 4%, where this model gives under 0.5%."], "members": [{"member": "flat and bare", "r²SCAN": 0.775, "PBEsol": 0.765, "LAK": 0.778}, {"member": "about 8 O atoms on each nm², laid at random and annealed", "r²SCAN": 0.917, "PBEsol": 0.905, "LAK": 0.914}], "agreement": {"margin": 0.02, "all methods": {"on_each_member's_sign": {"agree": 2, "disagree": 0}, "on_each_pair's_order": {"agree": 1, "disagree": 0}}, "PBEsol against r²SCAN": {"on_each_member's_sign": {"agree": 2, "disagree": 0}, "on_each_pair's_order": {"agree": 1, "disagree": 0}, "mean_difference": -0.011, "mean_absolute_difference_as_percent_of_the_mean_size": 1.3, "mean_absolute_difference_in_changes_between_members_as_percent_of_their_mean_size": 1.4}, "LAK against r²SCAN": {"on_each_member's_sign": {"agree": 2, "disagree": 0}, "on_each_pair's_order": {"agree": 1, "disagree": 0}, "mean_difference": 0.0, "mean_absolute_difference_as_percent_of_the_mean_size": 0.4, "mean_absolute_difference_in_changes_between_members_as_percent_of_their_mean_size": 4.2}}}]}